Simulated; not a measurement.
{"formula": "In2Ir2O7", "space_group": "Fd-3m", "property": "Raman spectrum", "method": {"name": "harmonic modes at Γ, from force constants by displacements in r²SCAN", "program": "The DFT code, with our own scripts for the modes and their symmetries", "known_error": "In our tests on 8 metals, half of 23 measured Raman lines were met within 2.1%, but three were 13 to 15% off."}, "notes": ["Only a few kinds of bond are examined in naming a mode's motion, so it may also stretch others.", "The lines' areas aren't calculated.", "Scattering by magnons is left out.", "The k-points can move a metal's low modes far: in our tests a denser mesh raised one by half in one metal, and made a large imaginary one real in another.", "The values leave out spin–orbit coupling.", "The remaining notes are on the crystal's structure and ground state.", "Without a U, r²SCAN can turn an insulating oxide or halide with moments into a metal.", "The magnetic orders were compared without spin–orbit coupling, which is strong on Ir, and can change which is lowest.", "r²SCAN can give a metal moments that are too large, or that the real one lacks, and can choose the wrong order."], "caution": "Some of these results are doubtful; see the notes after them.", "values": {"lines_allowed_by_symmetry": 6, "strongest_line_cm-1": null, "strongest_line_percent_of_area": null, "strongest_line_efficiency_1e-9_per_cm_per_sr": null, "total_efficiency_1e-9_per_cm_per_sr": null, "lines": [{"frequency_cm-1": 225, "symmetry": "T2g", "kinetic_energy_and_motion": "O 100%"}, {"frequency_cm-1": 298, "symmetry": "Eg", "kinetic_energy_and_motion": "O 100%"}, {"frequency_cm-1": 319, "symmetry": "T2g", "kinetic_energy_and_motion": "O 100%"}, {"frequency_cm-1": 486, "symmetry": "A1g", "kinetic_energy_and_motion": "O 100%"}, {"frequency_cm-1": 490, "symmetry": "T2g", "kinetic_energy_and_motion": "O 100%"}, {"frequency_cm-1": 735, "symmetry": "T2g", "kinetic_energy_and_motion": "O 100%; stretches Ir–O"}], "optical_modes_by_where_symmetry_allows_them": {"Raman": "A1g + Eg + 4T2g", "infrared": "7T1u", "neither Raman nor infrared": "3A2u + 3Eu + 2T1g + 4T2u"}}, "structure": {"origin_choice": 2, "cell": {"a": 10.007}, "sites": [["In", "16c", 0, 0, 0], ["Ir", "16d", 0.5, 0.5, 0.5], ["O", "8a", 0.125, 0.125, 0.125], ["O", "48f", 0.4117, 0.125, 0.125]], "relaxed_in": "r²SCAN", "starting_structure": "a calculated one from the Alexandria database"}, "ground_state": {"method": "r²SCAN", "program": "dft", "energy_above_hull_meV_per_atom": 42, "magnetic_order": "ferromagnetic"}, "notes_on_the_results": {"notes": ["In r²SCAN the crystal has no gap, so any laser would be in resonance.", "A separate calculation of its harmonic spectrum, by frozen waves, found no imaginary mode at its own wavevectors.", "The remaining notes are on the crystal's structure and ground state.", "The Ir ions lie on a symmetry axis and, by a rough count from the net moment, may have their d level partly filled. Uniform strains that split it led to no clearly lower state, but no run started from a Jahn–Teller distortion that alternates from ion to ion. So r²SCAN could have missed a gap that needs such a distortion, or an order of the orbitals or charges."]}, "run_times": {"this_property": ["r²SCAN finite-difference Γ-point phonons with their ground state (22 atoms, 7×7×7 k-mesh, spin-polarised): 5.1 min on 16 vCPUs (AMD EPYC)."]}}